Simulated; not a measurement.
{"formula": "Cu3N", "space_group": "Pm-3m", "property": "an insulator's band gap by Slater's half-occupation idea, a semilocal stand-in for GW", "method": {"name": "the DFT-1/2 method, starting from the crystal as relaxed in r²SCAN", "program": "VASP 6.6.1; Quantum ESPRESSO 7.5 for the free atoms' tabulated potentials", "run_in": "PBEsol-1/2", "in_general": "Ferreira, Marques and Teles's method (2008) adds to PBEsol the change in an atom's potential on losing half an electron, cut off to give the widest gap. It is self-consistent, without spin–orbit coupling. Against Tran and Blaha's measured gaps (2017), ours average 0.3 eV too wide for 32 semiconductors (at worst 1.0), and too narrow for five wide-gap oxides (0.5), seven wide-gap halides (1.0), and copper(I) oxide and halides (0.9). Quantum ESPRESSO's atomic code gives that change in the potential, and VASP the levels. Our own scripts trim the change, add it to the PAW data, choose the shells and radii, and find the band edges.", "caveats": ["The compounds of copper(I) that we compared with measurement have much Cu d at the top too. On average the gaps of three halides and an oxide came out 0.9 eV too narrow, and those of six chalcopyrites with S, Se or Te 0.3 eV.", "Its base functional and its rule for d shells were kept here partly because the alternatives overshot measured gaps further, and this crystal may have been among those compared."]}, "caution": "Some of these results are doubtful; see the notes after them.", "values": {"band_gap_in_PBEsol-1/2_in_eV": 1.37, "excess_of_the_least_direct_gap_over_the_band_gap_in_PBEsol-1/2_in_eV": 0.47}, "structure": {"cell": {"a": 3.788}, "sites": [["Cu", "3c", 0, 0.5, 0.5], ["N", "1b", 0.5, 0.5, 0.5]], "relaxed_in": "r²SCAN", "starting_structure": "a measured one from the Crystallography Open Database"}, "notes_on_the_results": {"notes": ["Band gap in PBEsol-1/2, by VASP, on the structure that r²SCAN gave: 1.37 eV, indirect, from R to M. The least direct gap is 1.84 eV, at a point near k = (0.5, 0.5, 0.12). Here k is in the reciprocal axes of the conventional cell.", "In plain PBEsol, the valence top's projection on the atoms' orbitals is 75% Cu d, 13% N p and 12% Cu s. Half an electron was taken from Cu 3d.", "The radius was scanned on a coarser k-mesh, where plain PBEsol gives a gap of 0.09 eV. With Cu 3d's potential cut off at 1.15, 1.35 and 1.58 Å, the gap is 1.16, 1.35 and 1.34 eV, so 1.44 Å was taken, at the peak of a curve through those.", "With the correction, N 2p holds 15% of the top on that mesh, short of the quarter from which a shell is corrected. Correcting it too would give 1.54 eV there, in place of 1.38. That threshold is only a convention, and a like crystal may fall on its other side.", "With the correction, the projection is 68% Cu d, 17% Cu s and 15% N p at the valence top, and 70% Cu p and 29% Cu d at the conduction bottom. The compounds of copper(I) that we compared with measurement have much Cu d at the top too. On average the gaps of three halides and an oxide came out 0.9 eV too narrow, and those of six chalcopyrites with S, Se or Te 0.3 eV.", "Band gap in r²SCAN itself, by our DFT code in the ground state: 0.23 eV, indirect, from R to M."]}, "run_times": {"this_calculation": ["VASP, PBEsol-1/2 ground state and band-edge search, with the coarser runs that choose the correction (4 atoms, 500 k-points): 91 s on 16 vCPUs (AMD EPYC)."]}}